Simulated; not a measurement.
{"formula": "ErCu3Fe4O12", "space_group": "Im-3", "property": "surface energy and band edges", "of": {"face": "(2 1 1)", "terminations": ["ErFeO2 (out of ErCuFe2O2), with O at 0.43 Å and O at 1.09 Å beneath it as cut", "O, with CuFe (out of ErCuFe2O2) at 0.66 Å and O at 1.09 Å beneath it as cut"]}, "method": {"name": "r²SCAN+U (U = 2.5 eV on Fe) on a slab", "program": "our DFT code", "known_error": "Magnets with a gap are untested, and on ten faces of other crystals ionisation energies were on average 0.8 eV too low in r²SCAN and 0.4 eV off in HSE06, and up to 1.7 and 1.1 too low. No slab in those tests had a U."}, "notes": ["The slab was started in the crystal's magnetic order, and no other was tried at the face.", "The band edges are the crystal's own, and leave out the face's states in the gap, which either side may hold.", "The moments are sizes, for each element's outermost atoms, however deep those lie. Each is within a sphere whose radius is about 0.4 of its atom's shortest bond, so a change in that bond at the face changes the value by that alone.", "The cut isn't flat, but goes round some atoms.", "The cut breaks 12.1 Fe–O (1.99 Å), 9.1 Er–O (2.56 Å) and 3.0 Cu–O (1.86 Å) bonds per nm², for the two new faces together.", "The slab's two sides differ, so its energy and stress are their means, and any pair of numbers is in the order of the terminations.", "With a U, the d or f electrons at a face may have several states, and no other was sought.", "The band edges leave out the 4f levels of Er, which may really lie in the gap and set the ionisation energy or the affinity.", "The slab is bare and stoichiometric. A learned potential (PET-OMat) chose its cut and starting positions, from which r²SCAN+U relaxed it, with its middle held. A reconstruction may have been missed.", "The remaining notes are on the crystal's structure and ground state.", "The measured crystal that matches it was made under high pressure, and may be only metastable at normal pressure.", "Er is calculated as trivalent, with its 4f electrons held in the core, so their moment and levels are left out. Its PAW file is pslibrary's, regenerated with an added f projector that was set by agreement with VASP.", "r²SCAN binds monovalent Cu in oxides too weakly against divalent Cu and the metal, by about 0.1 eV for each Cu atom in our test against measurement. So it makes Cu₂O unstable against CuO and Cu, though the real one is stable.", "In our tests on oxides, the gap in r²SCAN with a U missed measured ones by 0.5 eV on average, and was about as often too wide as too narrow.", "r²SCAN+U can choose the wrong magnetic order, or give one to a crystal that really has none."], "caution": "Some of these results are doubtful; see the notes after them.", "values": {"mean_surface_energy_J_per_m2": 1.4, "ionisation_energy_eV": [6.08, 6.66], "electron_affinity_eV": [5.13, 5.71], "filled_surface_states_above_valence_top_eV": 0.25, "empty_surface_states_below_conduction_bottom_eV": 0.42, "mean_tensile_surface_stress_averaged_over_directions_N_per_m": 0.7, "outer_atoms_move_out_from_slab_middle_A": [{"O": 0.13, "Fe": -0.3, "Er": -0.38}, {"O": 0.03}], "moment_within_spheres_of_topmost_atoms_μB": [{"Fe": 3.61}, {"Fe": 3.58}], "their_moment_within_spheres_in_the_crystal_μB": [{"Fe": 3.9}, {"Fe": 3.9}]}, "structure": {"cell": {"a": 7.353}, "sites": [["Er", "2a", 0, 0, 0], ["Cu", "6b", 0, 0.5, 0.5], ["Fe", "8c", 0.25, 0.25, 0.25], ["O", "24g", 0, 0.1643, 0.3075]], "relaxed_in": "r²SCAN+U (U = 2.5 eV on Fe)", "starting_structure": "a measured one from the Crystallography Open Database", "slab": {"atoms": 240, "thickness_A": 18.0, "surface_cell": {"a": 10.4, "b": 12.74, "gamma": 90.0}}}, "ground_state": {"method": "r²SCAN+U", "program": "our DFT code", "energy_above_hull_meV_per_atom": 33, "magnetic_order_without_4f_moments": "antiferromagnetic"}, "notes_on_the_results": {"notes": ["Relaxing forms new Cu–O bonds of 1.94 Å in place of severed ones.", "HSE06 wasn't run on this slab, and so gives no band edges, but it gives the crystal a gap of 2.04 eV.", "The surface stress isn't converged with thickness: a thinner slab gives 1.1 N/m.", "Another cut of this face, which the learned potential puts about as low or lower, wasn't calculated to the end or failed a check."]}, "run_times": {"this_property": ["The learned potential PET-OMat, first guess at the structure, which DFT may not use (40 atoms): 11 s on 4 vCPUs (AMD EPYC).", "The learned potential PET-OMat, screening and relaxations of candidate slabs, 5 runs: from 11 s (at most 96 atoms) to 2.9 min (at most 196 atoms, 2 faces) on 16 vCPUs (Intel Xeon), summing to 10 min.", "Our DFT code, r²SCAN+U single point, 17 runs (spin-polarised): from 50 s (80 atoms, 9 k-points, cell with vacuum) to 20 min (120 atoms, 64 k-points, cell with vacuum) on 16 vCPUs, summing to 1.7 h.", "Our DFT code, r²SCAN+U single point, 3 runs (40 atoms, spin-polarised): from 48 s (36 k-points) to 70 s (32 k-points) on 4 vCPUs (Intel Xeon), summing to 2.9 min.", "Our DFT code, r²SCAN+U single point, 3 runs (spin-polarised, cell with vacuum): from 14 min (240 atoms, 9 k-points) to 62 min (240 atoms, 30 k-points) on 32 vCPUs, summing to 93 min.", "Our DFT code, r²SCAN+U relaxation in a fixed cell, 7 runs (spin-polarised, cell with vacuum): from 3.7 min (80 atoms, 9 k-points, 7 steps) to 18 min (160 atoms, 4 k-points, 16 steps) on 16 vCPUs, summing to 60 min.", "Our DFT code, r²SCAN+U relaxation in a fixed cell, 3 runs (spin-polarised, cell with vacuum): from 13 min (160 atoms, 12 k-points, 6 steps) to 45 min (240 atoms, 12 k-points, 7 steps) on 32 vCPUs, summing to 72 min.", "Our DFT code, r²SCAN+U single point with band energies, 2 runs (120 atoms, spin-polarised, cell with vacuum): 5.5 min (16 k-points, bands at 20 k-points) and 16 min (48 k-points, bands at 14 k-points) on 16 vCPUs (AMD EPYC).", "Our DFT code, r²SCAN+U single point with band energies (40 atoms, 3×3×3 k-mesh, bands at 1 k-point, spin-polarised): 22 s on 4 vCPUs (Intel Xeon).", "Our DFT code, r²SCAN+U single point with band energies, 2 runs (240 atoms, bands at 14 k-points, spin-polarised, cell with vacuum): 15 min (9 k-points) and 72 min (30 k-points) on 32 vCPUs.", "Our DFT code, HSE06 single point with band energies (40 atoms, 3×3×3 k-mesh, bands at 2 k-points, spin-polarised): 3.8 min on 32 vCPUs (AMD EPYC).", "Our DFT code, HSE06 single point, with its SCF unconverged, 2 runs (80 atoms, spin-polarised, cell with vacuum): 15 min (6 k-points) and 36 min (9 k-points) on 32 vCPUs.", "Our DFT code, HSE06 single point, 2 runs (80 atoms, spin-polarised, cell with vacuum): 3.2 h (6 k-points) and 5.9 h (9 k-points) on 32 vCPUs (Intel Xeon).", "Together these used 507 vCPU-hours.", "These runs were for 5 cuts of its faces together."]}}